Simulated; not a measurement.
{"reaction": "[Cu(C₅H₇O₂)₂(H₂O)] + e⁻ ⇌ [Cu(C₅H₇O₂)₂]⁻ + H₂O", "what": "Reduction of Cu(II) with 2 × acetylacetonate, at a net charge of 0, to Cu(I), with no proton", "ligand": {"name": "acetylacetonate", "as_a_neutral_molecule": "C₅H₈O₂", "SMILES_without_its_movable_protons,_and_with_its_donors_numbered": "CC(=[O:1])[CH-:3]C(C)=[O:2]"}, "about": "An equilibrium in water at 25 °C and infinite dilution, of the sort that decides what wet etches, cleans and polishes dissolve and keep in solution. A complex here has one central atom, and is given in its lowest form found, with whatever number of bound waters that has. Ions and ligands are crossed to fill series, so many of these species would really precipitate, polymerise or react further, or form too slowly to be seen, and none of that is considered.", "series": ["Reduction of M(II) with 2 × acetylacetonate, at a net charge of 0, to M(I), with no proton", "Reduction of Cu(II) with 2 × L, at a net charge of 0, to Cu(I), with no proton", "Reduction of Cu(II) with n × acetylacetonate, at a net charge of +2 − n, to Cu(I), with no proton", "Reduction of Cu(II) with 2 × acetylacetonate, at a net charge of q, to Cu(I), with no proton"], "method": {"solvent": "There are two models of the water, both inside a continuum. The fuller one gives each solute 12 explicit outer waters, beyond any that are bound to its centre. The other has no outer waters. The continuum has no hydrogen bonds, and hydrates small or highly charged ions too weakly, so without outer waters a reaction that neutralises charge is often too favourable by many powers of ten.", "structures": "The learned potential OrbMol-v2, with a cheap continuum and corrections from DFT, searched the number of bound waters, the donors, the protons' places, the shape and the conformation. The lowest forms were then relaxed in B3LYP-D4 by PySCF, in C-PCM water with SMD's radii, with def2-SVP on H to F, def2-TZVP on heavier atoms (less the main groups' f functions), and diffuse functions on N, chalcogens and halogens. They were ranked by their free energy in ωB97M-V, the main method, less 8 kJ/mol for each bound water, which is our estimate of its gain from outer waters. The lowest was given outer waters, as were any close second and any likely form with one or two more bound waters, which may last only among outer ones. The lowest of those was then taken, by that method and the potential's vibrations, or by DFT's own where those were in doubt. It's used in every method. The model with no outer waters uses the form from which that cluster was begun, which needn't be its own lowest. Except under its clusters, a species is described below as it is with no outer waters.", "outer_waters": "The learned potential searched about 250 arrangements of the outer waters on that form, and B3LYP-D4 relaxed the whole of the likeliest cluster in which the solute keeps its protons and ligands. Its vibrations are from one-sided differences of DFT's forces, less the potential's estimate of their anharmonic error. A solute X has the chemical potential of X(H₂O)₁₂, less that of (H₂O)₁₂ at a twelfth of the liquid's concentration. One minimum so stands for the liquid's many arrangements. Bound waters may come off as it relaxes, which leaves more than 12 outer ones, and those further ones are subtracted at water's own chemical potential. The solute's conformation isn't searched again among the waters, so it may keep an inner hydrogen bond that they would really open. A free ligand, or an ion with only water's ligands, usually has the mean of two or three independent searches. Any CCSD(T) value with outer waters is ωB97M-V's, plus what CCSD(T) changes in the reaction without them, in which each proton is for this counted as H₃O⁺ less H₂O. There is none if a species has another form among the waters.", "free_energies": "All methods share the terms for nuclear motion: a rigid rotor with B3LYP-D4's unscaled harmonic vibrations, from differences of its forces, with Grimme's free-rotor entropy for modes under about 100 cm⁻¹. Small imaginary wavenumbers, which waters' nearly free turns often give, count as real. The terms include the spin's multiplicity and the symmetry number, which for a complex and its clusters is that of its donors on the nearest ideal polyhedron, halved if it's chiral and its ligand isn't. A linear complex has the whole molecule's, if that is larger. Other forms, conformers and orbital degeneracy aren't counted. Solutes are at 1 mol/L, and water is the pure liquid.", "energies": "Final energies are single points by PySCF, in the def2-TZVPD basis with density fitting, in SMD's continuum of water at 25 °C, with SMD18's radii for Br and I and at least 2 Å for each metal. Elements past Kr have def2's scalar-relativistic core potentials, and there is no other relativity, no spin–orbit coupling and no counterpoise correction. The second continuum is C-PCM, with 1.2 times the van der Waals radii (1.32 Å for H, and at least 2.4 Å for metals) and no surface tensions. The values in a vacuum are on the same structures. There most ions with two or more negative charges don't bind their last electrons, which only the basis holds in. Open shells are unrestricted. Several fillings of the centre's open shell were tried where its levels lie close.", "water": "With outer waters, a water molecule's chemical potential is the step from (H₂O)₁₂ to (H₂O)₁₃, by the means of about 16 searches of each. Without them, it's that of one molecule in the continuum, at 55.34 mol/L.", "protons": "With outer waters, the proton's chemical potential is calculated, as the step from (H₂O)₁₂ to H⁺(H₂O)₁₂. Without them it isn't calculated: its hydration free energy is −1112.5 kJ/mol, which Tissandier and colleagues derived from measurements (as given by Kelly, Cramer and Truhlar, J. Phys. Chem. B 111, 408).", "electrons": "The electron is at the standard hydrogen electrode, with H₂ gas at 1 bar calculated in the same method.", "properties": "Charges, spins and Wiberg's bond orders are of ωB97M-V's orbitals in SMD, in intrinsic atomic orbitals that are built on the free atoms' Hartree–Fock orbitals. The frontier levels are that calculation's too, where the lowest empty one is often a diffuse state, and the dipole is about the centre of mass.", "tests": "Of 464 species that were searched again with twice the starts, 13 came out over 14 kJ/mol lower with outer waters, which is 2.5 powers of ten in a constant, and 13 as much higher. The largest fall was 25 kJ/mol. Of 925 searches of outer waters on ions that had several, 1 ended over 25 kJ/mol above their middle one, or the lower of two. Such a stray is left out, but wouldn't be noticed in a complex with a ligand, which nearly always has only one. In 189 reactions with no outer waters, ωB97M-V/def2-QZVPPD was 2.9 kJ/mol from the main method on average (4.2% of their free energies' mean size). In 189 reactions with no outer waters, ωB97M-V by Psi4 was 0.9 kJ/mol from the main method on average (1.3% of their free energies' mean size).", "runs": "The runs below include those on rival forms, whose warnings needn't apply to the forms that are used."}, "results": [{"model": "with 12 outer waters", "equation": "[Cu(C₅H₇O₂)₂(H₂O)] + e⁻ ⇌ [Cu(C₅H₇O₂)₂]⁻ + H₂O", "known_error": "Against 76 potentials that were measured, or follow from measured constants, ωB97M-V's values with 12 outer waters were 0.20 V off on average (34% of their mean size), with a mean error of +0.12. The other methods' average misses were: PBE0-D3(BJ) 0.19, r²SCAN-D4 0.31, CCSD(T) 0.08 (on 12). Between like-charged cases that differ only in the ion or the ligand, the 104 changes were off by 35% of their measured mean size, and 96% of the 83 of 0.2 V or more had the right sign. Within one oxidation state, the 46 changes were off by 14% of their measured mean size, and 100% of the 35 of 0.2 V or more had the right sign. The check of ωB97M-V, whose marks were 0.3 V, 50% and 85%, was passed. For the 5 with this case's charges, the mean error was +0.05, with a standard deviation of 0.33. For the 12 with this ion, the mean error was −0.09, with a standard deviation of 0.09. Too few have this ligand to give an error for those.", "scatter": "Independent searches of one solute's outer waters scatter by about 6 kJ/mol, which here is a standard deviation of about 0.08 in the value.", "standard potential against the hydrogen electrode, in V": {"ωB97M-V": -0.47, "PBE0-D3(BJ)": -0.44, "r²SCAN-D4": -0.59}, "agreement": "The 3 methods agree in sign, and span 0.15, or 32% of ωB97M-V's value. They share the structures and the model of the water, whose errors aren't in that spread."}, {"model": "with no outer waters", "equation": "[Cu(C₅H₇O₂)₂(H₂O)₂] + e⁻ ⇌ [Cu(C₅H₇O₂)₂]⁻ + 2 H₂O", "known_error": "Against 76 potentials that were measured, or follow from measured constants, ωB97M-V's values with no outer waters were 0.47 V off on average (83% of their mean size), with a mean error of +0.43. The other methods' average misses were: PBE0-D3(BJ) 0.36, r²SCAN-D4 0.27, LC-ωPBE-D3(BJ) 0.44, CCSD(T) 0.29 (on 12). Between like-charged cases that differ only in the ion or the ligand, the 104 changes were off by 29% of their measured mean size, and 99% of the 83 of 0.2 V or more had the right sign. Within one oxidation state, the 46 changes were off by 18% of their measured mean size, and 100% of the 35 of 0.2 V or more had the right sign. The check of ωB97M-V, whose marks were 0.3 V, 50% and 85%, was missed. For the 5 with this case's charges, the mean error was +0.32, with a standard deviation of 0.23. For the 12 with this ion, the mean error was +0.38, with a standard deviation of 0.18. Too few have this ligand to give an error for those.", "standard potential against the hydrogen electrode, in V": {"ωB97M-V": -0.3, "PBE0-D3(BJ)": -0.46, "r²SCAN-D4": -0.68, "LC-ωPBE-D3(BJ)": -0.19}, "agreement": "The 4 methods agree in sign, and span 0.49, or 163% of ωB97M-V's value. They share the structures and the model of the water, whose errors aren't in that spread.", "in_another_continuum": {"ωB97M-V in C-PCM": -0.46}}], "free_energy's_parts_kJ_per_mol, with H₂ as the reductant": {"ωB97M-V energy in a vacuum": 1455.7, "ωB97M-V SMD solvation": -239.0, "the protons' cited hydration": -1112.5, "B3LYP-D4 nuclear motion, with spin and symmetry": -75.0, "total with no outer waters": 29.2, "ωB97M-V change to the model with outer waters": 16.0, "total with 12 outer waters": 45.2}, "species": [{"species": "[Cu(C₅H₇O₂)₂(H₂O)₂]", "spin": "doublet", "spins_tried": ["doublet"], "ωB97M-V_⟨S²⟩": 0.752, "coordination_number": 6, "shape": "octahedral", "opposite_each_other": ["H₂O and H₂O", "carbonyl O of C₅H₇O₂ and carbonyl O of C₅H₇O₂", "carbonyl O of C₅H₇O₂ and carbonyl O of C₅H₇O₂"], "bonds_to_the_centre": [{"donor": "carbonyl O of C₅H₇O₂", "B3LYP-D4_lengths_Å": [1.966, 1.966, 1.966, 1.966], "ωB97M-V_bond_orders": [0.21, 0.21, 0.21, 0.21]}, {"donor": "H₂O", "B3LYP-D4_lengths_Å": [2.55, 2.551], "ωB97M-V_bond_orders": [0.05, 0.05]}], "ωB97M-V_charges_e": {"Cu": 1.38, "C₅H₇O₂, on average": -0.71, "H₂O, on average": 0.03}, "ωB97M-V_spin_on_the_centre": 0.73, "most_positive_proton": {"on": "O", "ωB97M-V_charge_e": 0.415, "B3LYP-D4_bond_length_Å": 0.97}, "ωB97M-V_levels_eV": {"highest filled": -8.664, "lowest empty": 0.173}, "ωB97M-V_dipole_D": 0.39, "ωB97M-V_SMD_solvation_energy_kJ_per_mol": -82.4, "B3LYP-D4_zero_point_energy_kJ_per_mol": 707.1, "symmetry_number": 4, "searched": {"relaxations by the learned potential": 308, "constitutions ranked by DFT": 27, "forms that DFT began to relax": 9}, "other_forms": [{"form": "[Cu(C₅H₇O₂)₂(H₂O)]", "spin": "doublet", "shape": "square pyramidal", "donors": {"carbonyl O of C₅H₇O₂": 4, "H₂O": 1}, "free_energy_above_it_with_no_outer_waters_kJ_per_mol": {"ωB97M-V": -6.9, "PBE0-D3(BJ)": -9.6, "r²SCAN-D4": -7.7, "LC-ωPBE-D3(BJ)": -11.0}}, {"form": "[Cu(C₅H₇O₂)₂]", "spin": "doublet", "shape": "square planar", "donors": {"carbonyl O of C₅H₇O₂": 4}, "free_energy_above_it_with_no_outer_waters_kJ_per_mol": {"ωB97M-V": -6.0, "PBE0-D3(BJ)": -12.4, "r²SCAN-D4": -7.4, "LC-ωPBE-D3(BJ)": -14.7}}], "B3LYP-D4_harmonic_wavenumbers_cm⁻¹": "33 36 37 51 54 56 85 85 89 105 106 109 115 121 127 131 147 169 170 174 186 190 202 227 249 254 256 260 275 278 319 416 436 439 440 571 575 576 606 678 679 679 680 810 811 957 957 959 962 1026 1026 1028 1029 1037 1037 1039 1042 1215 1218 1292 1293 1355 1355 1359 1359 1385 1392 1424 1424 1424 1424 1431 1431 1447 1452 1550 1550 1579 1581 1595 1607 3034 3034 3035 3035 3110 3110 3110 3110 3156 3156 3156 3156 3220 3220 3771 3771 3849 3850", "B3LYP-D4_atoms_Å": "Cu 0.000 0.000 0.000; C -4.002 -1.389 0.518; C -2.616 -1.272 -0.060; O -1.858 -0.408 0.499; C -2.246 -2.090 -1.143; C -0.990 -2.079 -1.777; C -0.735 -3.011 -2.933; O -0.010 -1.325 -1.452; H -4.609 -2.144 0.002; H -3.929 -1.646 1.587; H -4.505 -0.410 0.454; H -2.993 -2.785 -1.524; H 0.122 -3.662 -2.692; H -0.452 -2.420 -3.819; H -1.607 -3.632 -3.172; C 3.999 1.395 -0.525; C 2.614 1.275 0.056; O 1.856 0.411 -0.504; C 2.246 2.090 1.142; C 0.993 2.074 1.782; C 0.741 3.000 2.943; O 0.013 1.319 1.458; H 4.503 0.417 -0.464; H 3.922 1.653 -1.595; H 4.605 2.151 -0.011; H 2.993 2.785 1.522; H 1.613 3.622 3.180; H -0.118 3.650 2.708; H 0.464 2.405 3.828; O -0.834 1.785 -1.619; O 0.835 -1.787 1.618; H 0.945 -2.577 1.066; H -0.030 2.103 -2.057; H -1.108 2.528 -1.058; H 0.074 -1.995 2.181", "its_clusters_with_outer_waters": [{"its_form_in_this_cluster": {"form": "[Cu(C₅H₇O₂)₂(H₂O)]", "spin": "doublet", "shape": "square pyramidal", "donors": {"carbonyl O of C₅H₇O₂": 4, "H₂O": 1}}, "hydrogen_bonds_given_to_the_outer_waters": 2, "hydrogen_bonds_taken_from_them": 5, "ωB97M-V_charge_on_them_e": -0.16, "B3LYP-D4_bonds_to_the_centre_Å": {"carbonyl O of C₅H₇O₂": [1.957, 1.96, 1.967, 1.967], "H₂O": [2.317]}, "ωB97M-V_chemical_potential_less_that_with_no_outer_waters_kJ_per_mol": -11.8}], "the_first_cluster's_B3LYP-D4_atoms_Å": "Cu 0.000 0.000 0.000; C -3.911 -1.499 0.767; C -2.567 -1.363 0.109; O -1.853 -0.376 0.505; C -2.176 -2.279 -0.884; C -0.996 -2.189 -1.646; C -0.762 -3.155 -2.774; O -0.076 -1.319 -1.457; H -4.434 -2.412 0.458; H -3.783 -1.492 1.861; H -4.525 -0.622 0.507; H -2.874 -3.075 -1.134; H 0.225 -3.628 -2.652; H -0.737 -2.596 -3.723; H -1.541 -3.925 -2.829; C 4.122 0.970 -0.323; C 2.716 0.982 0.207; O 1.940 0.080 -0.274; C 2.339 1.923 1.179; C 1.109 1.926 1.860; C 0.899 2.871 3.010; O 0.129 1.142 1.596; H 4.568 -0.020 -0.132; H 4.096 1.108 -1.415; H 4.749 1.747 0.132; H 3.089 2.645 1.497; H 1.707 3.608 3.093; H -0.068 3.384 2.894; H 0.849 2.289 3.945; O -0.484 1.777 -1.407; O -0.102 -3.451 1.444; H -0.726 -3.371 0.704; H 0.292 1.989 -1.984; H -0.698 2.590 -0.889; H -0.582 -3.044 2.210; O -3.926 1.359 3.577; H -4.591 0.656 3.538; H -3.780 1.627 2.634; O -3.161 1.990 1.047; H -3.811 1.982 0.301; H -2.652 1.156 0.917; O 1.683 2.089 -3.024; H 1.499 2.554 -3.853; H 1.720 1.124 -3.268; O 3.152 -3.880 -1.507; H 2.350 -4.198 -1.949; H 2.829 -3.440 -0.675; O 4.072 -1.733 -2.941; H 3.779 -2.522 -2.417; H 4.523 -1.163 -2.301; O -1.364 0.261 3.784; H -0.901 0.613 2.993; H -2.273 0.640 3.745; O 1.639 -0.564 -3.527; H 1.051 -0.879 -2.805; H 2.518 -0.968 -3.329; O -1.495 -2.426 3.558; H -1.467 -1.434 3.625; H -2.424 -2.636 3.380; O -1.313 3.827 0.210; H -1.784 4.534 -0.257; H -2.023 3.237 0.569; O -2.693 0.858 -2.686; H -2.678 1.207 -3.590; H -1.866 1.205 -2.261; O -4.758 1.804 -1.172; H -5.037 2.658 -1.535; H -4.040 1.486 -1.779; O 2.387 -2.551 0.724; H 2.294 -1.643 0.374; H 1.475 -2.817 0.998"}, {"species": "[Cu(C₅H₇O₂)₂]⁻", "spin": "singlet", "coordination_number": 3, "shape": "distorted trigonal planar", "bonds_to_the_centre": [{"donor": "carbonyl O of C₅H₇O₂", "B3LYP-D4_lengths_Å": [2.015, 2.019], "ωB97M-V_bond_orders": [0.15, 0.15]}, {"donor": "C of C₅H₇O₂", "B3LYP-D4_lengths_Å": [2.039], "ωB97M-V_bond_orders": [0.14]}], "ωB97M-V_charges_e": {"Cu": 0.79, "C₅H₇O₂, on average": -0.89}, "ωB97M-V_levels_eV": {"highest filled": -8.123, "lowest empty": 0.908}, "ωB97M-V_dipole_D": 13.26, "ωB97M-V_SMD_solvation_energy_kJ_per_mol": -259.8, "B3LYP-D4_zero_point_energy_kJ_per_mol": 579.4, "symmetry_number": 2, "searched": {"relaxations by the learned potential": 616, "constitutions ranked by DFT": 44, "forms that DFT began to relax": 10}, "other_forms": [{"form": "[Cu(C₅H₇O₂)₂(H₂O)]⁻", "spin": "singlet", "shape": "seesaw", "donors": {"carbonyl O of C₅H₇O₂": 3, "H₂O": 1}, "free_energy_above_it_with_no_outer_waters_kJ_per_mol": {"ωB97M-V": 30.3, "PBE0-D3(BJ)": 34.1, "r²SCAN-D4": 34.3, "LC-ωPBE-D3(BJ)": 42.8}}], "B3LYP-D4_harmonic_wavenumbers_cm⁻¹": "20 23 32 67 73 77 81 92 94 114 117 120 139 169 184 208 211 251 355 389 397 412 428 518 556 571 576 639 667 669 674 803 816 921 922 944 950 1011 1014 1023 1024 1026 1027 1031 1036 1194 1221 1229 1275 1353 1355 1355 1358 1388 1408 1422 1424 1425 1426 1429 1431 1447 1467 1535 1544 1593 1621 3030 3030 3030 3030 3104 3104 3108 3108 3142 3147 3148 3149 3155 3206", "B3LYP-D4_atoms_Å": "Cu 0.000 0.000 0.000; C 3.721 2.176 0.009; C 2.599 1.272 -0.449; O 1.618 1.152 0.360; C 2.711 0.640 -1.706; C 1.781 -0.233 -2.311; C 2.105 -0.806 -3.670; O 0.663 -0.594 -1.808; H 3.321 3.187 0.192; H 4.540 2.238 -0.718; H 4.115 1.806 0.971; H 3.618 0.847 -2.272; H 2.096 -1.908 -3.611; H 3.078 -0.473 -4.052; H 1.316 -0.516 -4.385; C -1.110 1.210 2.944; C -1.090 -0.197 2.370; O -0.576 -1.107 3.065; C -1.694 -0.383 1.069; C -1.982 -1.654 0.440; C -2.836 -1.623 -0.817; O -1.603 -2.773 0.864; H -1.761 1.215 3.834; H -0.097 1.486 3.277; H -1.476 1.960 2.230; H -2.273 0.467 0.695; H -3.789 -2.136 -0.606; H -3.049 -0.604 -1.166; H -2.331 -2.185 -1.618", "its_clusters_with_outer_waters": [{"hydrogen_bonds_given_to_the_outer_waters": 0, "hydrogen_bonds_taken_from_them": 8, "ωB97M-V_charge_on_them_e": -0.48, "B3LYP-D4_bonds_to_the_centre_Å": {"carbonyl O of C₅H₇O₂": [2.0, 2.039], "C of C₅H₇O₂": [2.049]}, "ωB97M-V_chemical_potential_less_that_with_no_outer_waters_kJ_per_mol": -20.9}], "the_first_cluster's_B3LYP-D4_atoms_Å": "Cu 0.000 0.000 0.000; C 3.959 -1.621 -0.437; C 2.727 -1.042 0.211; O 1.773 -0.721 -0.580; C 2.698 -0.928 1.618; C 1.641 -0.465 2.417; C 1.775 -0.509 3.916; O 0.531 0.006 1.968; H 3.719 -2.625 -0.824; H 4.798 -1.707 0.264; H 4.252 -1.002 -1.299; H 3.589 -1.267 2.145; H 0.980 -1.153 4.328; H 2.752 -0.888 4.241; H 1.616 0.501 4.328; C -3.316 -1.151 0.053; C -2.752 0.232 0.236; O -3.154 0.916 1.211; C -1.767 0.793 -0.669; C -1.392 0.307 -1.961; C -0.578 1.221 -2.851; O -1.763 -0.811 -2.463; H -2.515 -1.901 0.027; H -4.009 -1.378 0.872; H -3.843 -1.214 -0.911; H -1.547 1.849 -0.484; H 0.311 0.690 -3.222; H -0.265 2.141 -2.340; H -1.190 1.486 -3.729; O -0.820 -3.168 -1.486; H -1.300 -2.354 -1.764; H 0.070 -3.041 -1.881; O -0.335 -5.942 -1.922; H 0.620 -5.704 -1.883; H -0.770 -5.076 -1.803; O -2.175 3.463 1.728; H -2.536 2.574 1.503; H -1.294 3.262 2.115; O -1.757 -0.164 3.411; H -0.895 -0.092 2.926; H -2.404 0.220 2.783; O 2.279 -4.616 1.022; H 2.157 -5.485 1.432; H 1.412 -4.149 1.148; O 0.263 2.704 2.906; H -0.141 2.504 3.780; H 0.380 1.818 2.506; O 1.625 -2.419 -2.747; H 1.704 -1.693 -2.086; H 1.024 -2.100 -3.460; O -0.030 -3.239 1.142; H -0.764 -3.147 1.791; H -0.424 -3.182 0.241; O -1.081 1.816 5.209; H -1.425 1.081 4.644; H -1.858 2.359 5.413; O -0.317 -1.663 -4.589; H -0.720 -2.493 -4.886; H -0.912 -1.333 -3.865; O -2.045 -2.870 3.014; H -1.863 -3.326 3.849; H -1.979 -1.906 3.227; O -4.224 -1.087 -3.677; H -3.368 -0.998 -3.200; H -4.553 -1.962 -3.420; O 2.295 -4.962 -1.747; H 2.101 -4.075 -2.120; H 2.332 -4.825 -0.772"}], "run_times": ["a search by a learned potential (OrbMol-v2, with a cheap continuum), with single points and forces by B3LYP-D4 in C-PCM water in PySCF, 2 runs (35 to 41 atoms): 1,538 to 1,576 s each on 16 vCPUs (AMD EPYC, Intel Xeon).", "relaxation of the likeliest forms by B3LYP-D4 in C-PCM water, in PySCF, 3 runs (32 to 35 atoms): 306 to 1,800 s each on 16 vCPUs (AMD EPYC, Intel Xeon).", "a search by a learned potential (OrbMol-v2, with a cheap continuum), with single points by B3LYP-D4 in C-PCM water in PySCF (3 atoms): 18 s on 8 vCPUs (AMD EPYC).", "relaxation of the likeliest forms by B3LYP-D4 in C-PCM water, in PySCF (3 atoms): 17 s on 4 vCPUs (AMD EPYC).", "vibrations by B3LYP-D4 in C-PCM water, in PySCF, 2 runs (2 to 3 atoms): 5 to 7 s each on 4 vCPUs (AMD EPYC).", "def2-TZVPD single points in PySCF, in four functionals in SMD water, and in ωB97M-V also in C-PCM and a vacuum, 2 runs (2 to 3 atoms): 5 to 11 s each on 4 vCPUs (AMD EPYC).", "def2-TZVPD single points in PySCF, in four functionals in SMD water, and in ωB97M-V also in C-PCM and a vacuum, 8 runs (29 to 35 atoms): 997 to 2,274 s each on 8 vCPUs (AMD EPYC, Intel Xeon).", "vibrations by B3LYP-D4 in C-PCM water, in PySCF, 3 runs (29 to 35 atoms): 804 to 1,588 s each on 32 vCPUs (AMD EPYC).", "a search of outer waters by a learned potential (OrbMol-v2, with a cheap continuum), 4 runs (65 to 71 atoms): 1,436 to 1,967 s each on 32 vCPUs (AMD EPYC).", "relaxation with outer waters by B3LYP-D4 in C-PCM water, in PySCF, 4 runs (65 to 71 atoms): 1,349 to 3,078 s each on 32 vCPUs (AMD EPYC, Intel Xeon).", "def2-TZVPD single points in PySCF, in three functionals in SMD water (71 atoms): 1,540 s on 60 vCPUs (AMD EPYC).", "def2-TZVPD single points in PySCF, in three functionals in SMD water, 3 runs (65 to 68 atoms): 1,731 to 2,818 s each on 32 vCPUs (AMD EPYC, Intel Xeon).", "vibrations with outer waters by B3LYP-D4 in C-PCM water, in PySCF, 11 runs (68 to 71 atoms): 2,738 to 4,270 s each on 32 vCPUs (AMD EPYC, Intel Xeon).", "a search by a learned potential (OrbMol-v2, with a cheap continuum), with single points by B3LYP-D4 in C-PCM water in PySCF (35 atoms): 1,056 s on 16 vCPUs (AMD EPYC).", "vibrations by B3LYP-D4 in C-PCM water, in PySCF, 2 runs (29 to 32 atoms): 1,771 to 1,838 s each on 16 vCPUs (AMD EPYC).", "a search for forms with more bound waters by a learned potential (OrbMol-v2, with a cheap continuum), with single points by B3LYP-D4 in C-PCM water in PySCF (32 atoms): 114 s on 8 vCPUs (Intel Xeon).", "relaxation by B3LYP-D4 in C-PCM water, in PySCF (2 atoms): 17 s on 4 vCPUs (AMD EPYC)."]}